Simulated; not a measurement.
{"formula": "K3La3USe8", "space_group": "R-3m", "property": "refractive index and optical absorption", "method": {"name": "r²SCAN+rVV10 by independent particles, moved to HSE06's gap, without excitons, local fields, phonons or spin–orbit coupling", "program": "dft", "known_error": "We have no test on magnets, and in our tests on 54 other crystals with direct gaps over 1.2 eV, it missed the refractive index measured below the gap by 3% on average."}, "notes": ["Spin–orbit coupling, which is left out, splits a partly filled f shell, and may change the gap and this spectrum markedly.", "The onsets share the error of HSE06's gap. We have no test on such magnets, and in our tests on four magnetic dioxides of actinides HSE06 missed the measured gap by 0.3 eV on average.", "The remaining notes are on the crystal's structure and ground state.", "A partly filled 5f shell has several states in r²SCAN, and a calculation can end in one that is up to 0.1 eV per atom above the lowest, with another gap and another ranking of the magnetic orders.", "The ground state's moments on uranium are the spins alone, without the orbital moments that spin–orbit coupling brings. The real moments on uranium, and their order, may be quite different, or they may vanish.", "r²SCAN puts the filled 5f levels of uranium too high and the empty ones too low, so the real gap may be much wider than r²SCAN's.", "With spin–orbit coupling a gap in r²SCAN+rVV10 is usually too narrow, so it needn't be nearer the real one than the gap without.", "r²SCAN+rVV10 can choose the wrong magnetic order, or give one to a crystal that really has none."], "caution": "Some of these results are doubtful; see the notes after them.", "structure": {"cell": {"a": 8.739, "c": 22.743}, "sites": [["K", "9d", 0.5, 0, 0.5], ["La", "9e", 0.5, 0, 0], ["U", "3a", 0, 0, 0], ["Se", "6c", 0, 0, 0.2614], ["Se", "18h", 0.1588, 0.8412, 0.0685]], "relaxed_in": "r²SCAN+rVV10", "starting_structure": "a calculated one from the Alexandria database"}, "values": {"refractive_index_at_long_wavelengths": 2.11, "electronic_permittivity": 4.46, "refractive_index_at_589_nm": 2.2, "refractive_index_at_589_nm_by_polarisation": {"across c": 2.26, "along c": 2.07}, "birefringence_at_long_wavelengths": 0.157, "birefringence_at_589_nm": 0.193, "abbe_number": null, "onset_of_direct_absorption_at_1_per_μm_eV": 2.74, "onset_above_band_gap_eV": 0.05, "onset_of_direct_absorption_at_10_per_μm_eV": 4.01, "direct_absorption_at_589_nm_per_μm": 0, "efficiency_of_an_ideal_solar_cell_0.5_μm_thick_by_direct_absorption_percent": 3.4}, "ground_state": {"method": "r²SCAN+rVV10", "program": "dft", "energy_above_hull_meV_per_atom": 32, "magnetic_order": "antiferromagnetic", "kind_of_order_is_decided_in_this_method": false}, "notes_on_the_results": {"notes": ["Every transition is moved up by 1.72 eV, which makes the least direct gap 2.72 eV, as in HSE06. The band gap in HSE06 is 2.69 eV, and without phonons nothing is absorbed between the two.", "The transition across r²SCAN+rVV10's least direct gap is forbidden or nearly so: its Kane energy 2|p|²/m is under 0.01 eV. The first transition at that point whose mean Kane energy is 1 eV or more lies 2.87 eV higher.", "Some polarisation reaches 1 per μm at 2.72 eV, but from 2.84 to 3.36 eV none does, and only at 3.56 eV do they all. By axis, it is first reached at 2.73 eV across c and 3.56 eV along c. In between, the strongest absorption falls back to 0.00 per μm, at 3.08 eV.", "Up to 10 eV, the mean ε₂, smoothed by 0.1 eV, has peaks of 1.2 at 4.1 eV, 6.0 at 6.0 eV and 7.4 at 8.1 eV.", "The mean index rises by 0.0737 from 656 to 486 nm, for an Abbe number of 16.2, which doesn't count, since the crystal absorbs at or near those wavelengths.", "Sunlight (AM1.5G) offers 4.1 mA/cm² above the band gap of 2.69 eV, of which a film 500 nm thick on a mirror, with no reflection at its front, absorbs 1.6. With only the radiative loss of a perfect absorber with that gap, a film's efficiency would be 3.4%. That is as uncertain as the absorption near the edge.", "The shift exceeds the gap that it corrects, so the strength of the absorption near the edge is uncertain. Where that absorption is strong, the index is uncertain too, even at long wavelengths. In a magnet one shift for all transitions is crude, and those within an ion's own shell, which colour many such crystals, are missing. Its magnetic order, with its orbitals, has less symmetry than the given structure, and so adds to any difference between polarisations. Domains, or warmth, would average that part out. With uranium, spin–orbit coupling could lower the edge by anything from almost nothing to about 1.2 eV, and no value from this spectrum is corrected for that. If p, d or f levels of uranium form a band edge, spin–orbit coupling mixes them, which can brighten a weak or forbidden transition, though not one that parity forbids, and can shrink the spread between polarisations. r²SCAN+rVV10 misplaces the f levels of La and uranium, so the transitions from or to them are unreliable.", "The order of its spins splits polarisations that the given structure makes alike, so the spread of the onsets is unsure, and the birefringence may owe something to that order.", "A weaker band lies below the main absorption, and the onset at 1 per μm may be either's.", "The remaining notes are on the crystal's structure and ground state.", "The ground state's band edges weren't searched for again with spin–orbit coupling, so its gap with that may be too wide."]}, "run_times": {"this_property": ["HSE06 single point with band energies, with its SCF unconverged, 2 runs (30 atoms, 4 k-points, bands at 5 k-points, spin-polarised): 3.1 to 3.2 min each on 32 vCPUs (AMD EPYC).", "PBEsol+U single point, 2 runs (30 atoms, 4 k-points, spin-polarised): 28 s to 9.6 min each on 4 vCPUs (AMD EPYC).", "PBEsol+U search for the lowest filling of the orbitals (30 atoms, 4 k-points, spin-polarised, light settings): 5.0 min on 4 vCPUs (AMD EPYC).", "HSE06 single point with band energies (30 atoms, 4 k-points, bands at 5 k-points, spin-polarised): 21 min on 32 vCPUs (AMD EPYC).", "r²SCAN+rVV10 single point with independent-particle optics, with its SCF unconverged, 4 runs (30 atoms, 48 k-points, spin-polarised): from 11 min (1 k-point for the optics, 145 empty bands) to 29 min (268 empty bands) on 16 vCPUs (AMD EPYC), summing to 76 min.", "r²SCAN+rVV10 single point with independent-particle optics, 2 runs (30 atoms, 48 k-points, spin-polarised): 43 min (1 k-point for the optics, 145 empty bands) and 2.3 h (268 empty bands, k·p interpolation between the k-points) on 32 vCPUs (Intel Xeon).", "Together these used 132 vCPU-hours."]}}